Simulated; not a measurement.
{"formula": "MgHgPtO4", "space_group": "Imma", "property": "refractive index and optical absorption", "method": {"name": "r²SCAN by independent particles, moved to HSE06's gap, without excitons, local fields, phonons or spin–orbit coupling", "program": "dft", "known_error": "In our tests on 54 crystals with direct gaps over 1.2 eV, it missed the refractive index measured below the gap by 3% on average, while Abbe numbers were about a quarter too high, and absorption near the edge was often only half the measured."}, "notes": ["The onsets share the error of HSE06's gap. We have no test on such crystals, and in our tests on nine compounds of Pd, Pt or Ir without moments, none an oxide, fluoride or chloride, HSE06 missed the measured gap by 0.3 eV on average, either way.", "Coordinates of k are in the reciprocal axes of the conventional cell.", "The remaining notes are on the crystal's structure and ground state.", "In our tests on compounds of Rh, Ir, Pd, Pt or Au with oxygen or a halogen, the gap in r²SCAN was typically 30 to 50% narrower than HSE06's, which may itself be too wide."], "caution": "Some of these results are doubtful; see the notes after them.", "values": {"refractive_index_at_long_wavelengths": 2.32, "electronic_permittivity": 5.38, "refractive_index_at_589_nm": 2.44, "refractive_index_at_589_nm_by_polarisation": {"along a": 2.3, "along b": 2.6, "along c": 2.42}, "birefringence_at_long_wavelengths": 0.259, "birefringence_at_589_nm": 0.296, "abbe_number": null, "onset_of_direct_absorption_at_1_per_μm_eV": 3.12, "onset_above_band_gap_eV": 0.64, "onset_of_direct_absorption_at_10_per_μm_eV": 3.38, "direct_absorption_at_589_nm_per_μm": 0, "efficiency_of_an_ideal_solar_cell_0.5_μm_thick_by_direct_absorption_percent": 4.1}, "structure": {"cell": {"a": 6.183, "b": 6.396, "c": 8.844}, "sites": [["Mg", "4c", 0.25, 0.25, 0.25], ["Hg", "4e", 0, 0.25, 0.6557], ["Pt", "4a", 0, 0, 0], ["O", "8h", 0, 0.0424, 0.2275], ["O", "8i", 0.2061, 0.25, 0.01]], "relaxed_in": "r²SCAN", "starting_structure": "a guess, made by putting other elements into another crystal's structure, and relaxing or resizing it with learned potentials"}, "ground_state": {"method": "r²SCAN", "program": "dft", "energy_above_hull_meV_per_atom": 0, "magnetic_order": "none"}, "notes_on_the_results": {"notes": ["Every transition is moved up by 1.29 eV, which makes the least direct gap 2.48 eV, as in HSE06. That is also its band gap.", "The transition across r²SCAN's least direct gap, at the zone-boundary point k = (0, 0, 1), is forbidden or nearly so: its Kane energy 2|p|²/m is under 0.01 eV. The first transition at that point whose mean Kane energy is 1 eV or more lies 1.80 eV higher.", "Direct absorption that is under 1 per μm, but can still matter in a thick piece, begins at the least direct gap of 2.48 eV.", "Some polarisation reaches 1 per μm at 3.06 eV, and at 3.18 eV all of them do, a spread of 0.12 eV. By axis, it is first reached at 3.18 eV along a, 3.06 eV along b and 3.18 eV along c.", "Up to 9 eV, the mean ε₂, smoothed by 0.1 eV, has peaks of 6.9 at 5.7 eV, 6.3 at 7.2 eV and 3.3 at 8.0 eV.", "The mean index rises by 0.1157 from 656 to 486 nm, for an Abbe number of 12.5, which doesn't count, since the crystal absorbs at or near those wavelengths.", "Sunlight (AM1.5G) offers 6.5 mA/cm² above the band gap of 2.48 eV, of which a film 500 nm thick on a mirror, with no reflection at its front, absorbs 2.1. With only the radiative loss of a perfect absorber with that gap, a film's efficiency would be 4.1%. That is as uncertain as the absorption near the edge.", "The shift exceeds the gap that it corrects, so the strength of the absorption near the edge is uncertain. If p, d or f levels of Hg and Pt form a band edge, spin–orbit coupling mixes them, which can brighten a weak or forbidden transition, though not one that parity forbids, and can shrink the spread between polarisations."]}, "run_times": {"this_property": ["HSE06 single point with band energies (14 atoms, 108 k-points, bands at 4 k-points): 28 s on 16 vCPUs (AMD EPYC).", "r²SCAN single point with independent-particle optics (14 atoms, 5×5×5 k-mesh, 122 bands, k·p interpolation between the k-points): 66 s on 4 vCPUs (Intel Xeon).", "r²SCAN single point with independent-particle optics (14 atoms, 5×5×5 k-mesh, 1 k-point for the optics, 29 empty bands): 17 s on 4 vCPUs (Intel Xeon).", "Together these used 13 vCPU-minutes."]}}